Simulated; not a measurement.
{"fragment": "SiF3I", "formula": "SiF3I", "face": "C54-TiSi₂(111)", "about": "Part of a network of reactions for the thermal atomic layer deposition of TiSi2 on itself. The slab was cut from the crystal at rev-vdW-DF2's lattice (a = 4.805, b = 8.267, c = 8.541 Å), and is 6.9 Å thick, with its lowest 42% of atoms held and Si outermost. In rev-vdW-DF2 it had the lowest surface energy of 26 endings of 9 low-index faces that aren't polar, each in its smallest cell, at chemical potentials midway between those of the film's equilibria with its two neighbouring solids. In rev-vdW-DF2's tests of this slab with Cl, CO and an adatom, a finer k-mesh than the energies' moved an energy of adsorption by up to 0.01 eV (1.1%), a wider cell (where the site was the same) by 0.006 eV (0.5%), and more held layers by 0.04 eV (3.5%), where the percentages are of those energies' mean size. The film is taken to be this form of the crystal, though it may grow in another, or be amorphous.", "method": "Plane-wave PAW DFT. rev-vdW-DF2 made the structures and vibrations, from starts that learned potentials proposed, and r²SCAN+rVV10, optB88-vdW and RPBE are single points on those structures. optB88-vdW is close kin to rev-vdW-DF2, so their agreement shows little, and RPBE has no dispersion, so it binds large fragments too weakly. A star marks what is adsorbed. Each fragment is alone in its cell on a clean face, where a film that grows is crowded and rough. Energies are electronic, with no zero-point energy unless they say so. The slab is Ti24Si48, with its lowest 30 atoms held, in a cell of 1.36 nm² by 25 Å, with a dipole correction. Its k-mesh is 2×2 shifted for structures and 3×3 for energies, which are extrapolated from a Gaussian smearing of 0.2 eV. Each energy had a search for lower electronic states. rev-vdW-DF2's also tested for a magnet, and the other methods have spin only where it found one. Free molecules and solids were relaxed in rev-vdW-DF2 too, in cells and meshes of their own, and each method has one cutoff for them and the slab. Atoms count as bonded within 1.22 times the sum of their covalent radii plus 0.1 Å, and hollows of different stacking aren't told apart. Wavenumbers are with the slab held still, so by the reduced mass the stretch of a bond to one of its atoms is too low, by up to about half where that atom is much the lighter.", "search": "The learned potential PET-MAD relaxed 112 starts, which were made by bringing the free molecule down onto the face, so a form that lies behind a barrier isn't among them. It then tried 96 changes to the lowest. Another learned potential relaxed 144 more starts. DFT relaxed 5 of the proposed structures.", "known_errors": ["Against 9 binding energies of H, O and small molecules on Ru, Rh and Ir, derived from measurements, the mean absolute error was 0.33 eV (29% of the mean size) in rev-vdW-DF2, 0.49 (43%) in r²SCAN+rVV10, 0.33 (29%) in optB88-vdW and 0.29 (25%) in RPBE. In rev-vdW-DF2, all of them were too strong. RPBE's error is mostly that of NH₃ and two alkanes, which it binds too weakly or not at all. In rev-vdW-DF2, 7 differences between them of over 0.2 eV (0.61 on average) were 25% off, and 100% had the right sign. So rev-vdW-DF2 missed our pass mark (0.2 eV and 25%, with differences under 50% off and 85% right in sign). Trends between faces are barely tested. No measured case had a halogen, a precursor or a large ligand, or was on Mo or a compound.", "A random 75 early fragments were searched again, about three times as hard and from another seed. In rev-vdW-DF2 that found a state over 0.1 eV lower (3% of a mean formation energy) in 6 of them, by at most 0.8 eV. The larger ones among them had had about 50 to 65 starts on PET-MAD, where later ones have 112."], "adsorption_energy_eV": {"reaction": "SiF3I(g) → SiF3I*", "rev-vdW-DF2": -0.32, "r²SCAN+rVV10": -0.34, "optB88-vdW": -0.42, "RPBE": 0.16, "range": "0.58 eV, 187% of their mean size (0.10 eV without RPBE)", "signs": "differ, but only by RPBE's"}, "formation_energy_eV": {"reaction": "3 HF(g) + SiH4(g) + HI(g) → SiF3I* + 4 H2(g)", "rev-vdW-DF2": -4.75, "r²SCAN+rVV10": -5.08, "optB88-vdW": -5.01, "RPBE": -3.82, "range": "1.26 eV, 27% of their mean size (0.33 eV without RPBE)", "signs": "agree"}, "desorption": {"about": "Whole, by detailed balance with an ideal gas, assuming that every collision sticks with no barrier, on 15 sites a nm². It may react sooner. The adsorbate's atoms vibrate harmonically on a rigid slab, with imaginary modes and those under 50 cm⁻¹ raised to that, which understates the entropy of what is loosely bound.", "°C": [200, 300, 400], "rev-vdW-DF2_zero_point_change_on_adsorbing_eV": 0.02, "free_energy_of_adsorption_at_10_Pa_eV": {"r²SCAN+rVV10": [0.88, 1.12, 1.36], "optB88-vdW": [0.81, 1.05, 1.29]}, "log10_rate_constant_per_s": {"r²SCAN+rVV10": [13.1, 13.6, 13.8], "optB88-vdW": [12.4, 12.9, 13.3], "range": [0.7, 0.7, 0.5]}, "unbound_at_this_structure_or_too_weakly_bound_for_a_rate_in": ["rev-vdW-DF2", "RPBE"]}, "in_rev-vdW-DF2": {"bonded": "no bond to the slab", "bonds_to_the_slab_Å": "none, and the nearest contact is 3.73 Å", "own_bonds_Å": {"F1–Si2": 1.58, "Si2–F3": 1.58, "Si2–F4": 1.58, "Si2–I5": 2.4}, "bader_charge_e": -0.04, "bader_charges_e": {"F1": -0.84, "Si2": 3.01, "F3": -0.85, "F4": -0.85, "I5": -0.52}, "work_function_eV": {"clean": 4.68, "with_it": 4.72}, "largest_move_of_a_slab_atom_Å": 0.01, "wavenumbers_cm-1": "8 13 16 24 28 30 167 169 229 303 308 447 805 936 944", "structure_Å": "F1 0.00 0.00 5.10; Si2 -0.10 -0.29 3.55; F3 -1.30 0.57 2.97; F4 1.24 0.22 2.87; I5 -0.44 -2.63 3.13"}, "run_times": ["a search for a fragment's poses with the learned potential PET-MAD (77 atoms): 398 s on 16 vCPUs (AMD EPYC).", "relaxations with a learned potential, and not DFT (77 atoms): 9 s on one shared H100.", "rev-vdW-DF2 relaxation of a slab, 6 runs (72 to 77 atoms): 25 to 801 s each on 16 vCPUs (AMD EPYC, Intel Xeon).", "rev-vdW-DF2 single point on a slab, with a search for lower electronic states, 3 runs (72 to 77 atoms): 14 to 272 s each on 16 vCPUs (AMD EPYC).", "r²SCAN+rVV10 single point on a slab, with a search for lower electronic states, 2 runs (72 to 77 atoms): 85 to 179 s each on 16 vCPUs (AMD EPYC).", "optB88-vdW single point on a slab, with a search for lower electronic states, 2 runs (72 to 77 atoms): 27 to 80 s each on 16 vCPUs (AMD EPYC, Intel Xeon).", "RPBE single point on a slab, with a search for lower electronic states, 2 runs (72 to 77 atoms): 19 to 31 s each on 16 vCPUs (AMD EPYC).", "rev-vdW-DF2 force constants of an adsorbate by finite differences in the DFT code (77 atoms): 507 s on 16 vCPUs (Intel Xeon)."]}